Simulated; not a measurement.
{"formula": "Mg3CuAu12", "space_group": "P4/mmm", "property": "orbital make-up of the electronic states", "method": {"name": "r²SCAN, with Löwdin's projections of the states", "program": "our DFT code", "known_error": "In our tests on 61 crystals, our DFT code and VASP agreed within 0.05 eV on a centre and 1 point on a share nine times in ten, but another choice of orbitals often changes a share by 10 to 60% of itself, and typically moves a centre by 0.1 eV, or by 0.3 for an early metal's d and 0.7 for a metal's p."}, "notes": ["Our DFT code projects the states on free atoms' orbitals, made orthogonal by Löwdin's method, and our own script averages over energy, so counts and shares are approximate.", "A shell's centre is the mean energy of the middle 80% of its filled states, over all its element's atoms, and its marks are the means around their 10% and 90% points. Its count includes its share of the bonds, so a formally empty shell has one too.", "Energies are from the Fermi level, and states are counted down to −12 eV. A shell may have gaps between its marks, so its centre is a mean and needn't be a level. Weight in a distant band can pull a mark far out, and the centre too.", "Densities of states are of both spins, and are converged to about 5%, except beside narrow peaks and in dips. Those at the Fermi level are averaged over about 0.1 eV, so beside a steep edge they take in its tail.", "These states are calculated without spin–orbit coupling, which would split Au 5d."], "caution": "Some of these results are doubtful; see the notes after them.", "values": {"filled_shells": {"Cu 3d": {"electrons_per_atom": 9.8, "centre_eV": -2.31, "lower_mark_eV": -4.0, "upper_mark_eV": -1.7}, "Au 5d": {"electrons_per_atom": 9.8, "centre_eV": -4.78, "lower_mark_eV": -6.6, "upper_mark_eV": -2.8}}, "states_at_the_fermi_level_per_eV_per_atom": 0.31, "mean_states_per_eV_per_atom_in_ranges_from_the_fermi_level": {"−1.5 to 0 eV": 0.27, "−0.3 to 0 eV": 0.33, "0 to 0.3 eV": 0.28, "0 to 1.5 eV": 0.27}, "shares_at_the_fermi_level_percent": {"Au 5d": 24, "Cu 3d": 1, "the rest": 74}, "states_at_the_fermi_level_per_eV_per_atom_of_its_element": {"Cu 3d": 0.07, "Au 5d": 0.1}}, "structure": {"cell": {"a": 4.101, "c": 16.163}, "sites": [["Mg", "1a", 0, 0, 0], ["Mg", "2g", 0, 0, 0.2542], ["Cu", "1b", 0, 0, 0.5], ["Au", "1c", 0.5, 0.5, 0], ["Au", "1d", 0.5, 0.5, 0.5], ["Au", "2h", 0.5, 0.5, 0.2533], ["Au", "4i", 0, 0.5, 0.1268], ["Au", "4i", 0, 0.5, 0.3794]], "relaxed_in": "r²SCAN", "starting_structure": "a calculated one from the Alexandria database"}, "ground_state": {"method": "r²SCAN", "program": "our DFT code", "energy_above_hull_meV_per_atom": 20, "magnetic_order": "none"}, "notes_on_the_results": {"notes": ["Within 1.5 eV of the Fermi level the density of states, per eV and atom and averaged over about 0.1 eV, is highest (0.36) at the lower end of that range. Within 1.5 eV of the Fermi level it is lowest (0.16) at −0.95 eV.", "The rest of the states lies in shells that aren't named, such as most elements' outer s, or in no orbital, as between the atoms. At the Fermi level it is so large that the named shells are a poor description. Most metals' empty p shells aren't projected on, so their neighbours' counts and shares take in part of that weight."]}, "run_times": {"this_property": ["Our DFT code, r²SCAN single point with density of states (16 atoms, 243 k-points, 1,024-point k-mesh for the density of states): 33 s on 16 vCPUs (Intel Xeon)."]}}